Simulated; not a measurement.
{"formula": "Y6Zn2S", "space_group": "P2_1/c", "property": "Bader charges", "method": {"name": "r²SCAN, with Bader's analysis of the density", "program": "our DFT code", "known_error": "In our tests on over 100 crystals, our DFT code's and VASP's mean charges of an element differed by 0.01 e in the median, and by about 0.3 e at most, in perchlorates, where our DFT code's match a calculation with all the electrons."}, "notes": ["Sites are numbered by element in the order of the structure's list, and are given only where an element's atoms differ by 0.05 e or more.", "A Bader charge is not an oxidation state: in a salt it's usually smaller, and in an alloy it also counts how the atoms share the space.", "Our own script averages the atoms' charges, and gives any maximum of the density on a bond between two like atoms of a non-metal or metalloid to those atoms.", "Electrons between the atoms, as in an electride, count as an atom's unless the density has a maximum there."], "caution": "The crystal's structure or ground state is in some doubt; see the notes after the results.", "values": {"mean_charges_e": {"Y": 1.1, "Zn": -2.42, "S": -1.78}, "charges_of_unlike_sites_e": {"Y1": 0.91, "Y2": 1.15, "Y3": 1.24}, "mean_basin_volumes_Å3": {"Y": 23.3, "Zn": 38.2, "S": 26.7}}, "structure": {"cell": {"a": 6.534, "b": 7.392, "c": 12.12, "beta": 123.83}, "sites": [["Y", "4e", 0.1112, 0.1734, 0.44], ["Y", "4e", 0.2695, 0.6949, 0.4352], ["Y", "4e", 0.3955, 0.0358, 0.2558], ["Zn", "4e", 0.1955, 0.1065, 0.7575], ["S", "2a", 0, 0, 0]], "relaxed_in": "r²SCAN", "starting_structure": "a calculated one from the Alexandria database"}, "ground_state": {"method": "r²SCAN", "program": "our DFT code", "energy_above_hull_meV_per_atom": 35, "magnetic_order": "ferromagnetic"}, "notes_on_the_results": {"notes": ["The remaining notes are on the crystal's structure and ground state.", "DFT often gives a metal weak moments that the real one lacks, so this one's may not be real."]}, "run_times": {"this_property": ["Our DFT code, r²SCAN single point with Bader charges (18 atoms, 200 k-points, spin-polarised): 1.7 min on 16 vCPUs (AMD EPYC)."]}}